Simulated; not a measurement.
{"formula": "Mn23B6", "space_group": "Fm-3m", "property": "relaxed structure and formation energy", "method": {"name": "r²SCAN", "program": "dft", "known_error": "On magnetic metals in our tests, it missed measured formation enthalpies by 0.08 eV per atom and volumes by 2% on average. Its competing phases and elements may have used any of our builds. Put on one zero, their energies agreed within 0.13 meV per atom in nine of ten, but about one magnetic run in fifty ended in another state."}, "notes": ["A learned potential took the relaxation's first steps, and DFT finished it. No distortion of lower symmetry was looked for, except any that an order of spins or orbitals brings, so the crystal may be unstable against one.", "The hull is built from a list of measured and predicted phases of these elements, in the same method. Most of those were relaxed by a learned potential and then loosely by DFT, which in a few left the potential's cell as it was.", "In our tests the cohesive energies of 22 transition metals missed by 0.4 eV per atom on average, and a compound carries its elements' errors in proportion.", "The states at the Fermi level are averaged over about 0.1 eV.", "A label such as Mn1 counts that element's sites, in the structure's order.", "The formation energy is relative to antiferromagnetic δ-Mn (lower in r²SCAN than its usual form) and α-rhombohedral B.", "r²SCAN can give a metal moments that are too large, or that the real one lacks, and can choose the wrong order.", "r²SCAN's large moments on Mn made several metals' volumes over 5% too large in our tests."], "caution": "Some of these results are doubtful; see the notes after them.", "structure": {"cell": {"a": 10.929}, "sites": [["Mn", "4a", 0, 0, 0], ["Mn", "8c", 0.25, 0.25, 0.25], ["Mn", "32f", 0.382, 0.382, 0.382], ["Mn", "48h", 0, 0.171, 0.171], ["B", "24e", 0.2803, 0, 0]], "relaxed_in": "r²SCAN", "before_relaxation": {"source": "a calculated one from the Alexandria database", "space_group": "Fm-3m", "cell": {"a": 10.492}, "sites": [["Mn", "4a", 0, 0, 0], ["Mn", "8c", 0.25, 0.25, 0.25], ["Mn", "32f", 0.3793, 0.3793, 0.3793], ["Mn", "48h", 0, 0.1717, 0.1717], ["B", "24e", 0.2749, 0, 0]]}}, "values": {"formation_energy_eV_per_atom": -0.153, "energy_above_hull_meV_per_atom": 41, "cohesive_energy_eV_per_atom": 3.99, "band_gap_eV": 0.0, "states_at_fermi_level_per_eV_per_atom": 0.57, "unenhanced_sommerfeld_coefficient_mJ_per_K2_per_mol_of_atoms": 1.35, "density_g_per_cm3": 6.76, "volume_Å3_per_atom": 11.25, "magnetic_order": "ferrimagnetic", "kind_of_order_is_decided_in_this_method": false, "net_moment_μB_per_formula_unit": 6.65, "dimensions_of_bonding": 3, "is_polar": false, "nearest_neighbours_Å": {"Mn–B": 2.14, "Mn–Mn": 2.44}, "neighbours": {"Mn1": "12 Mn at 2.64 Å [cuboctahedron]", "Mn2": "16 Mn (4 at 2.50 and 12 at 2.99 Å)", "Mn3": "3 B at 2.14 Å and 10 Mn (1 at 2.50, 3 at 2.58 and 6 at 2.70 Å)", "Mn4": "2 B at 2.22 Å (155° apart) and 12 Mn at 2.44 to 2.99 Å", "B": "8 Mn (4 at 2.14 and 4 at 2.22 Å) [BMn₈ square antiprism]"}, "lowest_mixture_of_other_formulas": [{"formula": "Mn", "share_of_atoms": 0.586}, {"formula": "MnB", "space_group": "Pnma", "share_of_atoms": 0.414, "formation_energy_eV_per_atom": -0.468, "structure_is_from": "the Materials Project"}], "energy_above_that_mixture_meV_per_atom": 41}, "notes_on_the_results": {"notes": ["Another structure of this formula, one built by analogy with a form of Fe₂₃B₆, in space group Imm2, lies 5 meV per atom above the crystal, which counts as a tie, and has nearly the same volume.", "The magnetic order is undecided, since the lowest states are too close to rank with confidence.", "A non-collinear magnetic order, of which none was calculated, is likely to be lower.", "In its magnetic order, a distortion strains the crystal by up to 0.8% and shifts atoms by up to 0.07 Å, which is averaged out in the structure that is given."]}, "run_times": {"relaxation_and_ground_state": ["The learned potential PET-OMat, first guess at the structure, which DFT may not use (29 atoms): 9 s on 4 vCPUs (AMD EPYC).", "r²SCAN single point, 42 runs (spin-polarised): from 18 s (29 atoms, 3×3×3 k-mesh) to 16 min (29 atoms, 6×6×6 k-mesh, light settings) on 4 vCPUs, summing to 1.8 h.", "r²SCAN single point, 29 runs (29 atoms, spin-polarised): from 8 s (5×5×5 k-mesh, light settings) to 3.2 min (300 k-points) on 16 vCPUs, summing to 29 min.", "r²SCAN single point, 4 runs (29 atoms, spin-polarised): from 5 s (5×5×5 k-mesh, light settings) to 12 s (7×7×7 k-mesh) on one H100 GPU, summing to 34 s.", "r²SCAN relaxation (29 atoms, 5×5×5 k-mesh, spin-polarised, 7 steps): 20 s on one H100 GPU.", "r²SCAN single point, with its SCF unconverged, 18 runs (spin-polarised, light settings): from 4.7 min to 38 min (both of those: 29 atoms, 6×6×6 k-mesh) on 16 vCPUs, summing to 4.7 h.", "r²SCAN single point, with its SCF unconverged, 4 runs (29 atoms, 6×6×6 k-mesh, spin-polarised, light settings): 17 to 94 min each on 4 vCPUs (AMD EPYC 9R45), summing to 2.7 h.", "r²SCAN single point, 13 runs (29 atoms, 6×6×6 k-mesh, spin-polarised, light settings): 2.5 to 21 min each on one H100 GPU, summing to 83 min.", "r²SCAN single point, 16 runs (spin-polarised, light settings): from 8.0 min to 74 min (both of those: 29 atoms, 6×6×6 k-mesh) on 32 vCPUs, summing to 5.6 h.", "r²SCAN single point (29 atoms, 6×6×6 k-mesh, spin-polarised, light settings): 61 min on 4 vCPUs (Intel Xeon 6975P-C).", "r²SCAN relaxation, 7 runs (29 atoms, 5×5×5 k-mesh, spin-polarised): from 1.7 min (8 steps) to 13 min (13 steps) on 16 vCPUs (AMD EPYC), summing to 37 min.", "r²SCAN relaxation, 2 runs (29 atoms, 5×5×5 k-mesh, spin-polarised): 5 s (9 steps) and 21 s (11 steps) on one H100 GPU.", "r²SCAN relaxation (29 atoms, 5×5×5 k-mesh, spin-polarised, 9 steps): 8.6 min on 4 vCPUs (Intel Xeon).", "r²SCAN single point with band energies (29 atoms, 300 k-points, bands at 239 k-points, spin-polarised): 12 s on one H100 GPU.", "Together these used 294 vCPU-hours and 85 min of an H100."]}}